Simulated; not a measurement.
{"formula": "Rb3VS4", "space_group": "Pnma", "property": "refractive index and optical absorption", "method": {"name": "r²SCAN+rVV10 by independent particles, moved to HSE06's gap, without excitons, local fields, phonons or spin–orbit coupling", "program": "dft", "known_error": "In our tests on 54 crystals with direct gaps over 1.2 eV, it missed the refractive index measured below the gap by 3% on average, while Abbe numbers were about a quarter too high, and absorption near the edge was often only half the measured."}, "notes": ["The onsets share the error of HSE06's gap. We have no test on such crystals, and in our tests on other compounds of early transition metals HSE06 was usually wider than the measured gap, mostly an edge of absorption, by 0.4 to 1.0 eV.", "The remaining notes are on the crystal's structure and ground state.", "The gap in r²SCAN+rVV10 is typically 20 to 30% too narrow, by our tests."], "values": {"refractive_index_at_long_wavelengths": 2.11, "electronic_permittivity": 4.47, "refractive_index_at_589_nm": 2.3, "refractive_index_at_589_nm_by_polarisation": {"along a": 2.29, "along b": 2.33, "along c": 2.29}, "birefringence_at_long_wavelengths": 0.024, "birefringence_at_589_nm": 0.033, "abbe_number": null, "onset_of_direct_absorption_at_1_per_μm_eV": 2.88, "onset_above_band_gap_eV": 0.14, "onset_of_direct_absorption_at_10_per_μm_eV": 3.0, "direct_absorption_at_589_nm_per_μm": 0, "efficiency_of_an_ideal_solar_cell_0.5_μm_thick_by_direct_absorption_percent": 5.9}, "structure": {"cell": {"a": 9.376, "b": 10.86, "c": 9.349}, "sites": [["Rb", "4c", 0.1463, 0.25, 0.0904], ["Rb", "8d", 0.0462, 0.5412, 0.2922], ["V", "4c", 0.2194, 0.25, 0.518], ["S", "4c", 0.0065, 0.25, 0.4298], ["S", "4c", 0.2056, 0.25, 0.7469], ["S", "8d", 0.1707, 0.5865, 0.9512]], "relaxed_in": "r²SCAN+rVV10", "starting_structure": "a measured one from the Crystallography Open Database"}, "ground_state": {"method": "r²SCAN+rVV10", "program": "dft", "energy_above_hull_meV_per_atom": 0, "magnetic_order": "none"}, "notes_on_the_results": {"notes": ["Every transition is moved up by 0.76 eV, which makes the least direct gap 2.73 eV, as in HSE06. That is also its band gap.", "The transition across r²SCAN+rVV10's least direct gap, at Γ, is forbidden or nearly so: its Kane energy 2|p|²/m is under 0.01 eV. The first transition at that point whose mean Kane energy is 1 eV or more lies 1.05 eV higher.", "The polarisations' onsets lie close together: their spread, from where one reaches 1 per μm to where all do, is 0.04 eV.", "Up to 10 eV, the mean ε₂, smoothed, has peaks of 6.5 at 3.2 eV, 5.2 at 4.3 eV, 4.1 at 6.2 eV and 3.5 at 8.5 eV.", "The mean index rises by 0.2246 from 656 to 486 nm, for an Abbe number of 5.8, which doesn't count, since the crystal absorbs at or near those wavelengths.", "Sunlight (AM1.5G) offers 3.7 mA/cm² above the band gap of 2.73 eV, of which a film 500 nm thick on a mirror, with no reflection at its front, absorbs 2.6. With only the radiative loss of a perfect absorber with that gap, a film's efficiency would be 5.9%."]}, "run_times": {"this_property": ["HSE06 single point with band energies (32 atoms, 8 k-points, bands at 5 k-points): 42 s on 32 vCPUs (AMD EPYC).", "r²SCAN+rVV10 single point with independent-particle optics, 2 runs (32 atoms, 3×3×3 k-mesh): 27 s (1 k-point for the optics, 80 empty bands) and 8.4 min (186 empty bands) on 16 vCPUs (AMD EPYC).", "Together these used 2.7 vCPU-hours."]}}